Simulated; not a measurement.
{"formula": "Mg4IrSn", "space_group": "P-1", "property": "electric field gradients and quadrupole couplings", "method": {"name": "r²SCAN", "program": "dft", "known_error": "These runs use's own PAW data, which differ from the ground state's."}, "notes": ["The gradients are for atoms at rest. Vzz is the tensor's principal value of largest size. A coupling is the size of eQVzz/h, for the isotope's tabulated quadrupole moment Q (Stone, IAEA, INDC(NDS)-0833, 2021). A site's number counts its element's sites in the structure's order.", "Spin–orbit coupling is left out, which can move the gradients at and beside Ir and Sn. In our tests it moved some heavy elements' by next to nothing, and Bi's in Bi₂Se₃ by over half."], "caution": "Some of these results are doubtful; see the notes after them.", "structure": {"cell": {"a": 5.48, "b": 7.343, "c": 7.682, "alpha": 115.79, "beta": 102.98, "gamma": 96.32}, "sites": [["Mg", "2i", 0.0259, 0.2771, 0.4663], ["Mg", "2i", 0.1365, 0.2045, 0.8364], ["Mg", "2i", 0.3729, 0.63, 0.2691], ["Mg", "2i", 0.4321, 0.0808, 0.2245], ["Ir", "2i", 0.2734, 0.0037, 0.4972], ["Sn", "2i", 0.2211, 0.6551, 0.8762]], "relaxed_in": "r²SCAN", "starting_structure": "a guess, made by putting other elements into a known structure and scaling its cell"}, "values": {"sites": {"Mg1": {"Vzz_1e21_V_per_m2": -1.73, "asymmetry": 0.88, "isotope": "25Mg", "quadrupole_coupling_size_MHz": 8.35, "highest_NQR_line_MHz": 2.25}, "Mg2": {"Vzz_1e21_V_per_m2": -1.77, "asymmetry": 0.99, "isotope": "25Mg", "quadrupole_coupling_size_MHz": 8.5, "highest_NQR_line_MHz": 2.25}, "Mg3": {"Vzz_1e21_V_per_m2": -1.64, "asymmetry": 0.64, "isotope": "25Mg", "quadrupole_coupling_size_MHz": 7.9, "highest_NQR_line_MHz": 2.22}, "Mg4": {"Vzz_1e21_V_per_m2": -2.01, "asymmetry": 0.56, "isotope": "25Mg", "quadrupole_coupling_size_MHz": 9.68, "highest_NQR_line_MHz": 2.76}, "Ir": {"Vzz_1e21_V_per_m2": -29.7, "asymmetry": 0.72, "Vzz_axis": "along a (towards a neighbouring Ir)", "isotope": "191Ir", "quadrupole_coupling_size_MHz": 585, "highest_NQR_line_MHz": 317}, "Sn": {"Vzz_1e21_V_per_m2": 9.78, "asymmetry": 0.53}}}, "ground_state": {"method": "r²SCAN", "program": "dft", "energy_above_hull_meV_per_atom": 92, "magnetic_order": "none"}, "notes_on_the_results": {"notes": ["By Löwdin's projections in the DFT code, Ir's d orbitals hold 8.66 electrons, and dxy + dx²−y² − (dxz + dyz)/2 − dz² is +0.28, with z along the axis of Vzz. These counts move charge from anions to cations, so they compare only between sites with like neighbours, and to about 0.03 electron. A positive imbalance makes Vzz more positive, but uneven p orbitals, which aren't counted, often outweigh it.", "The gradient at Ir is less sure than the known error says.", "At Mg1, Mg2, Mg3, Mg4 and Sn, a coarser mesh of k-points may change the gradient by up to a quarter, or by 0.04 × 10²¹ V/m² where it is small.", "Where the asymmetry is near 1, Vzz's sign and axis say little.", "The remaining notes are on the crystal's structure and ground state.", "The crystal's relaxation began in space group C2/c with 12 atoms in the primitive cell, and didn't keep that symmetry."]}, "run_times": {"this_property": ["r²SCAN single point with electric field gradients (24 atoms, 384 k-points): 3.1 min on 16 vCPUs (Intel Xeon).", "r²SCAN single point with electric field gradients on a coarser k-mesh as a check (24 atoms, 180 k-points): 86 s on 16 vCPUs (Intel Xeon).", "r²SCAN single point (24 atoms, 180 k-points): 58 s on 16 vCPUs (AMD EPYC).", "Together these used 88 vCPU-minutes."]}}